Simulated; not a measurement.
{"formula": "La2ScPd3Ge4", "space_group": "P-4m2", "property": "electric field gradients and quadrupole couplings", "method": {"name": "r²SCAN", "program": "our DFT code", "known_error": "In our tests on 74 crystals, 83 quadrupole couplings of various elements lay typically 10% from the measured ones, and within 25% four times in five, though small ones can be far off."}, "notes": ["The gradients are for atoms at rest. Vzz is the tensor's principal value of largest size. A coupling is the size of eQVzz/h, for the isotope's tabulated quadrupole moment Q (Stone, IAEA, INDC(NDS)-0833, 2021). A site's number counts its element's sites in the structure's order."], "caution": "Some of these results are doubtful; see the notes after them.", "structure": {"cell": {"a": 4.308, "c": 11.009}, "sites": [["La", "2g", 0, 0.5, 0.2648], ["Sc", "1a", 0, 0, 0], ["Pd", "1b", 0.5, 0.5, 0], ["Pd", "2g", 0, 0.5, 0.6202], ["Ge", "1c", 0.5, 0.5, 0.5], ["Ge", "1d", 0, 0, 0.5], ["Ge", "2g", 0, 0.5, 0.8497]], "relaxed_in": "r²SCAN", "starting_structure": "a calculated one from the Alexandria database"}, "values": {"sites": {"La": {"Vzz_1e21_V_per_m2": 6.43, "asymmetry": 0.44, "isotope": "139La", "quadrupole_coupling_size_MHz": 32.0, "highest_NQR_line_MHz": 6.73}, "Sc": {"Vzz_1e21_V_per_m2": -0.35, "asymmetry": 0.0, "Vzz_axis": "along c", "isotope": "45Sc", "quadrupole_coupling_size_MHz": 1.86, "highest_NQR_line_MHz": 0.398}, "Pd1": {"Vzz_1e21_V_per_m2": -1.55, "asymmetry": 0.0, "isotope": "105Pd", "quadrupole_coupling_size_MHz": 24.8, "highest_NQR_line_MHz": 7.44}, "Pd2": {"Vzz_1e21_V_per_m2": -3.68, "asymmetry": 0.08, "isotope": "105Pd", "quadrupole_coupling_size_MHz": 58.8, "highest_NQR_line_MHz": 17.6}, "Ge1": {"Vzz_1e21_V_per_m2": -9.81, "asymmetry": 0.0, "isotope": "73Ge", "quadrupole_coupling_size_MHz": 46.5, "highest_NQR_line_MHz": 7.75}, "Ge2": {"Vzz_1e21_V_per_m2": -10.7, "asymmetry": 0.0, "isotope": "73Ge", "quadrupole_coupling_size_MHz": 50.6, "highest_NQR_line_MHz": 8.43}, "Ge3": {"Vzz_1e21_V_per_m2": -9.36, "asymmetry": 0.68, "isotope": "73Ge", "quadrupole_coupling_size_MHz": 44.3, "highest_NQR_line_MHz": 7.1}}}, "ground_state": {"method": "r²SCAN", "program": "our DFT code", "energy_above_hull_meV_per_atom": 55, "magnetic_order": "none"}, "notes_on_the_results": {"notes": ["The gradient at Pd1 and Pd2 is what is left of large parts that cancel. In our repeats of gradients over 0.3 × 10²¹ V/m² that passed our other checks, our DFT code's and VASP's sizes differed by over a quarter at 3 of 36 sites of Pd and 12 of 55 of Pt.", "At La, Pd1, Pd2, Ge1, Ge2 and Ge3, a coarser mesh of k-points may change the gradient by up to a quarter, or by 0.04 × 10²¹ V/m² where it is small."]}, "run_times": {"this_property": ["Our DFT code, r²SCAN single point with electric field gradients, 2 runs (10 atoms): 19 s (968 k-points) and 33 s (1,960 k-points) on 16 vCPUs (AMD EPYC)."]}}